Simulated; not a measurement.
{"formula": "Zn2Si2AsP3", "space_group": "C2", "property": "point defect", "of": {"defect": "Cr on Zn's site"}, "method": {"name": "HSE06 supercell at one k-point, with the atoms held where r²SCAN left them after a search in PBEsol, and corrected for its size", "program": "VASP 6.6.1, with our DFT code for the band gap and the permittivities, and pydefect 0.10.1 for the correction", "known_error": "Twelve levels of V to Ni in five semiconductors, none an oxide or halide, lay 0.2 eV too near the valence band on average and up to 0.75."}, "notes": ["Charges from +4 to −2 were calculated, in a supercell of 48 atoms whose images lie 10.1 Å apart. There, at one k-point, VASP relaxed 36 defect structures with PBEsol, and then, with r²SCAN, the best at each charge that the defect held. A relaxation stops, often at its first step in the second functional, once it is predicted to gain under 4 meV more in the first or 8 meV in the second, and that gain is counted. One that runs out of steps may have up to 50 meV left. The size correction (after Kumagai and Oba) uses a static permittivity of 11.5 to 11.6 by axis.", "Where Cr has a partly filled d or f shell, its levels are less sure, since its structures and spins are r²SCAN's, and a hybrid too can misplace such a shell.", "Only the nearest neighbours are listed, so longer bonds may be left out.", "The remaining notes are on the crystal's structure and ground state.", "The gap in r²SCAN is typically 20 to 30% too narrow, by our tests."], "values": {"host_band_gap_eV": 1.9, "stable_charges": [1, 0, -1], "transition_levels": [{"charges": "+1/0", "above_valence_band_eV": 0.26, "below_conduction_band_eV": 1.64}, {"charges": "0/-1", "above_valence_band_eV": 1.39, "below_conduction_band_eV": 0.51}]}, "structure": {"cell": {"a": 11.867, "b": 5.424, "c": 5.443, "beta": 116.99}, "sites": [["Zn", "4c", 0.1287, 0, 0.8704], ["Si", "4c", 0.1269, 0.5136, 0.3824], ["As", "2a", 0, 0.2698, 0], ["P", "2b", 0, 0.7427, 0.5], ["P", "4c", 0.2499, 0.7595, 0.268]], "relaxed_in": "r²SCAN", "starting_structure": "a calculated one from the Materials Project"}, "ground_state": {"method": "r²SCAN", "program": "our DFT code", "energy_above_hull_meV_per_atom": 4, "magnetic_order": "none"}, "notes_on_the_results": {"notes": ["VASP then ran HSE06 on four of the defect's structures and on the perfect cell, with the atoms held. Those are the states that were stable in r²SCAN or might become so, and the hybrid hasn't tested any other charge. The valence-band top is the perfect cell's highest level, moved by r²SCAN's step from its k-point to the true top, and the gap of 1.9 eV is HSE06's by our DFT code.", "As the Fermi level rises through the gap, the defect's charge goes from +1 to 0, then −1. (+1/0) lies 0.26 eV above the valence-band top and 1.64 eV below the conduction-band bottom. (0/−1) lies 1.39 eV above the valence-band top and 0.51 eV below the conduction-band bottom.", "Counting from the valence-band top, the study from r²SCAN's energies, in the same gap, has (+1/0) at 0.54 eV; (0/−1) at 1.39 eV.", "At a charge of +1, with three unpaired electrons and 87% of the atoms' spin on one Cr, it has 3 P at 2.36 to 2.39 Å and 1 As at 2.48 Å, where Zn had 3 P at 2.37 Å and 1 As at 2.44 Å. At a charge of 0, with four unpaired electrons and 92% of the atoms' spin on one Cr, it has 3 P at 2.38 to 2.41 Å and 1 As at 2.49 Å, where Zn had 3 P at 2.37 Å and 1 As at 2.44 Å. At a charge of −1, with five unpaired electrons and 91% of the atoms' spin on one Cr, it has 3 P at 2.40 Å and 1 As at 2.50 Å, where Zn had 3 P at 2.37 Å and 1 As at 2.44 Å."]}, "run_times": {"this_property": ["Our DFT code, r²SCAN single point (8 atoms, 60 k-points): 5 s on 4 vCPUs (Intel Xeon).", "Our DFT code, HSE06 single point with band energies (8 atoms, 5×5×5 k-mesh, bands at 3 k-points): 59 s on 16 vCPUs (Intel Xeon).", "Our DFT code, r²SCAN single point with band energies (8 atoms, 128 k-points, bands at 4 k-points): 8 s on 4 vCPUs (Intel Xeon).", "Our DFT code, r²SCAN DFPT Γ-point phonons, permittivity and Born charges with their ground state (8 atoms, 128 k-points, 320-point k-mesh for the field's response in a reduced basis): 3.0 min on 16 vCPUs (Intel Xeon).", "pydefect, finite-size charge corrections, 37 runs: 1 to 3 s each on 4 vCPUs, summing to 74 s.", "Its runs, timed or not, include those on the perfect crystal, and the semilocal search for the defect's structures."]}}